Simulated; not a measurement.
{"what": "The least recoil energy that knocks HfCl off a surface, as in sputtering and in the ion step of plasma atomic layer etching", "surface": "aminated monoclinic HfO₂(001), with 3.8 bridging NH₂ and 3.8 bridging OH per nm², then modified (NH₂ replaced by Cl: 4 in the cell, or 3.8 per nm²)", "kick": "It's given to the group HfCl, led by its Hf, with ligands that it shared with its neighbours, along the outward normal. All its atoms get the same velocity, whereas a real collision usually hits one. Of a recoil of the Hf alone, only 83% would be the motion of the group as a whole, so its threshold could be quite different.", "series": "Other records change the material, its ending, the modifier, its coverage, the kicked atoms or the angle.", "method": "Born–Oppenheimer molecular dynamics in plane-wave PAW DFT, with r²SCAN in VASP, a cutoff of 400 eV and no dipole correction. It has Γ alone, Gaussian smearing of 0.08 eV, whose free energy it follows, and the PAW files Cl, H, Hf_pv, N and O.", "search": "The kicked atoms are given one common velocity, and the rest start still, at 0 K. Velocity Verlet moves them on VASP's forces, with no thermostat and a time step that keeps each move under about 0.1 Å. As bonds stretch, the electrons are solved again from spin-polarised starts, and a lower state is taken. A trial near the threshold then goes back to about where that state became the lower. The energy that it still gains is added to the outward motion of the kicked atoms and their ligands. A trial ends once the leading atom has turned back, or has come clear, with whatever it carries, by 2.5 Å more than the covalent radii's sum and at least 4 Å, or by 0.8 Å less once it's over the whole slab and pulled by under 0.2 eV/Å. One that does neither in 1.6 ps or 700 steps, or that nears the slab's next image, counts as not leaving. One that is clear counts as leaving if it has energy to spare. That is its kinetic energy along the normal, less the binding that remains and the numerical drift of the total energy, of which a hot molecule, or one with atoms that weren't kicked, is charged only its rise's share. The binding comes from the slab and the fragment calculated apart, each neutral and as it stands. Kicks are tried until one that takes it off and one that doesn't lie within 6%. That assumes that a stronger kick never does less, which can fail where the atom runs into others or can take them with it. Where that seemed likely, a weaker kick was tried too.", "limits": "This is one site and one direction, and counts only the first flight. What leaves is taken to be neutral, and the electrons stay in their lowest state that was found. Their total spin is free to change, which a real flight may be too quick for, and would then cost more. There are no vibrations, which would spread the threshold, and no spin–orbit coupling, which would lower it for a heavy open-shell atom. It isn't the ion energy at which sputtering begins, since an ion passes on only part of its energy, and that has to be turned outwards.", "check_against_measurements": "Three thresholds in r²SCAN were checked against electron-beam damage. A threshold's largest part is the energy to free an atom, which was checked by 24 elements' cohesive energies, without zero-point or spin–orbit terms. In r²SCAN those are a mean of 0.36 eV (6%) off, and the differences between elements 0.51 eV (25%), of which 94% have the right sign. The three thresholds meet the marks that were set beforehand, and those differences miss theirs, of 20%. Neither check has a surface of this sort, so it's unchecked.", "slab": "Hf₃₂Cl₄H₁₆N₄O₆₄, over 106 Å². The slab was cut from the bulk crystal, with 4 trilayers, of which the lowest is held. NH₃ was split on it, at places that were sought with the learned potential PET-MAD and ranked in r²SCAN+rVV10. Its back has the same ending, which is held too. The modified layer is the lowest, in r²SCAN+rVV10 in our DFT code, of those that learned potentials proposed after 8,809 trial structures. A plasma leaves a layer that is less ordered, and often thicker. A search found a rearranged form of the unmodified surface that r²SCAN+rVV10 puts 0.52 eV a cell lower, which wasn't used. Its lattice is r²SCAN+rVV10's, from our DFT code. Its free atoms were relaxed in r²SCAN in VASP, to a largest force of 0.03 eV/Å.", "threshold_in_r²SCAN": {"eV": 14.1, "between_eV": [13.77, 14.53], "found": "as the middle of those two kicks, to within 2.7%", "the_Hf_leaves_just_above_it_as": "HfClO(OH)"}, "the_kicked_atoms": {"about": "In r²SCAN, before the kick. Bonds are judged by distance, up to 1.25 times the covalent radii's sum, but none is counted between a compound's cations, and only one for an H on a non-metal. Bader's charges scatter by about 0.1 e between like atoms.", "kicked_mass_Da": 213.9, "depth_of_the_Hf_under_the_highest_atom_Å": 2.26, "bonds_to_the_rest_Å": {"Hf–O": [1.97, 2.02, 2.06, 2.18, 2.25], "Cl–Hf": [3.06]}, "bonds_within_the_group_Å": {"Hf–Cl": [2.45]}, "in_the_way": "Going straight, a kicked Hf would pass 2.18 Å from H 115. They're 2.83 Å apart at rest, and their covalent radii sum to 2.06. That atom is carried off too.", "Bader_charges_e": {"the_kicked_Hf": 2.58, "the_whole_group": 1.9, "mean_of_the_atoms_that_hold_it": {"Hf": 2.61, "O": -1.31}}, "the_slab's_gap_on_these_k_points_eV": 4.27}, "frozen_removal_energy": {"about": "The energy to take the kicked atoms far away with every atom frozen, theirs and the slab's, as single points on the r²SCAN structure. The slab and the free atoms are each neutral, and each the lowest that a few starting spins led to. The other methods start from r²SCAN's electronic states, and only rVV10 has long-range dispersion. Nothing relaxes, so it's more than a desorption energy.", "eV": {"r²SCAN": 19.98, "r²SCAN+rVV10": 20.44, "PBEsol": 19.89, "RPBE": 17.48, "HSE06": 19.94}, "the_methods": "agree that it costs energy", "spread_eV": 2.96, "spread_%_of_r²SCAN's": 14.8, "moments_in_r²SCAN_μB": {"free HfCl": 1, "the slab that is left": 2.99}}, "trials_in_r²SCAN": [{"kick_eV": 13.77, "outcome": "the Hf was still attached when the time ran out", "after_fs": 778, "steps_calculated": 701, "highest_rise_of_the_group's_centre_Å": 4.67, "drift_of_the_total_energy_%_of_the_kick": 15.1}, {"kick_eV": 14.53, "outcome": "HfClO(OH) leaves", "after_fs": 343, "steps_calculated": 241, "highest_rise_of_the_group's_centre_Å": 5.23, "binding_that_remains_eV": 0.2, "spare_eV": 0.8, "drift_of_the_total_energy_%_of_the_kick": 5.4}, {"kick_eV": 16.96, "outcome": "HfClO(OH) leaves", "after_fs": 250, "steps_calculated": 190, "highest_rise_of_the_group's_centre_Å": 5.39, "kinetic_energy_along_the_normal_eV": 3.73, "binding_that_remains_eV": 0.27, "spare_eV": 3.26, "drift_of_the_total_energy_%_of_the_kick": 3.7}, {"kick_eV": 28.27, "outcome": "HfClO(OH) leaves", "after_fs": 133, "steps_calculated": 89, "highest_rise_of_the_group's_centre_Å": 5.15, "kinetic_energy_along_the_normal_eV": 14.99, "binding_that_remains_eV": 0.24, "spare_eV": 14.48, "drift_of_the_total_energy_%_of_the_kick": 1.5}], "the_slowest_flight_that_left": {"about": "In r²SCAN, after the kick of 14.53 eV. The rise, the kinetic energy and the pull are along the normal, for the centre of mass of the kicked atoms with any ligands that hung on them, less any that have broken away. Their moment is that within the PAW spheres, which hold only part of it.", "columns": ["fs", "rise_Å", "kinetic_energy_eV", "the_cell's_potential_energy_eV", "pull_back_eV_per_Å", "moment_μB"], "rows": [[14.8, 0.52, 12.66, 1.62, 5.69, 0.0], [31.3, 1.04, 9.54, 3.73, 5.99, 0.0], [49.3, 1.53, 6.76, 5.99, 5.3, 0.0], [71.8, 2.03, 4.41, 8.15, 4.15, 0.0], [98.8, 2.51, 2.94, 8.74, 1.82, 0.0], [132.25, 3.01, 2.21, 9.35, 0.98, 0.0], [173.23, 3.51, 1.15, 9.74, 0.73, 0.0], [228.42, 4.01, 0.87, 9.45, -0.89, 0.0], [277.06, 4.5, 1.32, 9.77, 0.06, 0.0], [323.53, 5.01, 1.33, 9.93, 0.01, 0.0]], "hardest_pull_eV_per_Å": 6.06, "at_a_rise_of_Å": 0.82, "as_HfClO(OH)_comes_clear": {"angle_from_the_normal_deg": 20, "kinetic_energy_of_its_sideways_motion_eV": 0.16, "kinetic_energy_of_its_rotation_and_vibration_eV": 1.22, "kinetic_energy_of_the_slab_eV": 2.85, "largest_move_of_an_atom_of_the_slab_Å": 2.23}}, "tests_of_the_method": {"The frozen removal energy in r²SCAN on a shifted 2×2 mesh": {"eV": 20.03, "difference_eV": 0.05, "difference_%": 0.3}}, "structure": {"about": "In Å, with atoms counted from 0.", "cell": [[10.179, 0.0, 0.0], [0.0, 10.368, 0.0], [0.0, 0.0, 26.5]], "symbols": ["H", "H", "H", "H", "H", "H", "H", "H", "N", "N", "N", "N", "O", "O", "O", "O", "H", "H", "H", "H", "O", "O", "O", "O", "Hf", "Hf", "Hf", "Hf", "Hf", "Hf", "Hf", "Hf", "O", "O", "O", "O", "O", "O", "O", "O", "O", "O", "O", "O", "O", "O", "O", "O", "Hf", "Hf", "Hf", "Hf", "Hf", "Hf", "Hf", "Hf", "O", "O", "O", "O", "O", "O", "O", "O", "O", "O", "O", "O", "O", "O", "O", "O", "Hf", "Hf", "Hf", "Hf", "Hf", "Hf", "Hf", "Hf", "O", "O", "O", "O", "O", "O", "O", "O", "O", "O", "O", "O", "O", "O", "O", "O", "Hf", "Hf", "Hf", "Hf", "Hf", "Hf", "Hf", "Hf", "O", "O", "O", "O", "O", "O", "O", "O", "H", "H", "Cl", "H", "H", "Cl", "Cl", "Cl"], "positions": [[9.374, 1.047, 2.0], [4.287, 6.232, 2.0], [9.374, 6.232, 2.001], [4.284, 1.05, 2.001], [3.101, 7.232, 2.486], [8.188, 2.046, 2.488], [8.187, 7.23, 2.488], [3.098, 2.048, 2.49], [3.769, 6.544, 2.813], [8.857, 1.359, 2.814], [8.856, 6.543, 2.814], [3.767, 1.36, 2.815], [9.518, 9.146, 3.258], [4.428, 9.146, 3.258], [4.429, 3.962, 3.258], [9.518, 3.962, 3.258], [0.519, 5.203, 3.366], [5.608, 0.019, 3.366], [0.518, 0.019, 3.366], [5.607, 5.203, 3.37], [1.146, 5.924, 3.638], [1.145, 0.739, 3.639], [6.234, 0.739, 3.64], [6.234, 5.924, 3.642], [2.993, 4.974, 4.156], [8.082, 4.974, 4.157], [8.082, 10.158, 4.157], [2.992, 10.158, 4.157], [10.161, 2.412, 4.382], [5.071, 7.597, 4.382], [5.071, 2.412, 4.382], [10.16, 7.596, 4.382], [1.775, 3.385, 4.637], [1.775, 8.568, 4.637], [6.864, 8.569, 4.637], [6.864, 3.384, 4.637], [3.574, 6.424, 5.47], [8.664, 1.239, 5.47], [8.663, 6.423, 5.471], [3.574, 1.24, 5.471], [4.037, 9.081, 5.772], [4.034, 3.895, 5.774], [9.127, 9.08, 5.772], [9.124, 3.895, 5.773], [5.867, 1.706, 6.322], [0.778, 1.705, 6.32], [0.78, 6.885, 6.321], [5.868, 6.887, 6.324], [7.548, 2.78, 6.642], [2.455, 7.972, 6.642], [2.459, 2.78, 6.642], [7.545, 7.973, 6.642], [4.711, 5.402, 7.091], [9.805, 0.219, 7.093], [4.715, 0.219, 7.093], [9.8, 5.401, 7.091], [6.433, 4.323, 7.328], [1.342, 4.321, 7.329], [6.444, 9.53, 7.312], [1.354, 9.529, 7.312], [3.135, 6.527, 8.04], [8.228, 1.342, 8.042], [8.224, 6.526, 8.041], [3.139, 1.343, 8.043], [8.714, 9.039, 8.337], [3.622, 3.847, 8.348], [8.711, 3.847, 8.347], [3.625, 9.039, 8.337], [0.351, 0.854, 8.981], [5.438, 0.851, 8.984], [0.346, 6.028, 8.966], [5.434, 6.025, 8.969], [2.062, 4.953, 9.256], [2.079, 10.166, 9.257], [7.168, 10.165, 9.257], [7.151, 4.952, 9.256], [4.264, 2.36, 9.697], [9.349, 7.54, 9.665], [9.352, 2.36, 9.695], [4.26, 7.541, 9.665], [6.027, 3.405, 9.928], [0.932, 3.411, 9.931], [6.037, 8.581, 9.855], [0.945, 8.584, 9.857], [2.74, 6.395, 10.622], [2.764, 1.22, 10.625], [7.829, 6.394, 10.623], [7.853, 1.22, 10.624], [8.329, 9.09, 10.974], [3.209, 3.91, 10.979], [3.239, 9.091, 10.974], [8.301, 3.911, 10.977], [5.04, 6.906, 11.556], [5.036, 1.746, 11.625], [10.125, 1.742, 11.623], [10.133, 6.901, 11.554], [6.666, 2.885, 11.883], [6.656, 8.029, 11.783], [1.571, 2.886, 11.882], [1.568, 8.029, 11.783], [9.061, 0.163, 12.254], [3.97, 0.166, 12.254], [3.92, 5.372, 12.238], [9.008, 5.373, 12.239], [5.635, 4.427, 12.457], [5.718, 9.578, 12.432], [0.629, 9.576, 12.435], [0.542, 4.423, 12.472], [2.698, 6.935, 13.148], [7.606, 1.495, 13.123], [7.795, 6.941, 13.149], [2.521, 1.508, 13.125], [7.561, 1.471, 14.089], [2.863, 7.266, 14.043], [3.552, -0.78, 14.495], [7.977, 7.298, 14.031], [2.48, 1.488, 14.09], [8.181, 4.177, 14.211], [3.117, 4.192, 14.226], [8.648, -0.783, 14.501]], "held_atoms": [0, 1, 2, 3, 4, 5, 6, 7, 8, 9, 10, 11, 12, 13, 14, 15, 16, 17, 18, 19, 20, 21, 22, 23, 24, 25, 26, 27, 28, 29, 30, 31, 32, 33, 34, 35, 36, 37, 38, 39], "kicked_atoms": [103, 117], "direction_of_the_kick": [0, 0, 1], "moves_of_over_0.2_Å_by_the_end_of_the_trial_at_14.53_eV": {"O 66": [-0.07, 0.14, 0.22], "O 69": [0.09, 0.18, -0.07], "Hf 75": [0.04, 0.16, 0.16], "Hf 77": [0.1, 0.04, 0.22], "Hf 78": [-0.15, 0.21, 0.25], "O 80": [-0.07, 0.11, 0.19], "O 82": [-0.04, 0.15, 0.16], "O 86": [-0.09, 0.27, 0.01], "O 87": [-0.12, 0.07, 0.18], "O 90": [0.06, -0.08, 0.35], "O 91": [-0.2, -0.03, 0.11], "O 92": [0.11, -0.17, -0.02], "O 94": [-0.02, -0.02, 0.24], "O 95": [-0.01, 0.19, 0.15], "Hf 98": [0.14, -0.34, -0.16], "Hf 99": [-0.14, 0.14, 0.26], "Hf 101": [0.16, -0.11, 0.27], "Hf 103": [0.56, -0.75, 5.43], "O 104": [-0.28, -0.04, 0.32], "O 105": [0.12, 0.03, 0.18], "O 106": [-0.2, 0.11, 0.4], "O 107": [-1.31, -1.55, 5.0], "O 108": [-0.1, -0.11, 0.25], "O 109": [0.16, 0.1, 0.41], "O 110": [0.33, -1.15, 4.02], "H 112": [0.5, 0.38, 0.33], "Cl 114": [0.0, 0.1, 0.34], "H 115": [-0.34, -0.7, 3.18], "H 116": [-0.14, -0.16, 0.03], "Cl 117": [3.26, 1.7, 4.18], "Cl 118": [-2.06, -0.07, -0.86], "Cl 119": [-0.37, -1.44, -0.73]}}, "run_times": ["r²SCAN relaxation in VASP (120 atoms): 778 s on 32 vCPUs (AMD EPYC).", "single point in VASP (r²SCAN), 7 runs (115 to 120 atoms): 114 to 1,112 s each on 32 vCPUs (AMD EPYC, Intel Xeon).", "single points of a free atom or molecule in VASP, in several spin states (r²SCAN), 4 runs (2 to 5 atoms): 138 to 271 s each on 16 vCPUs (AMD EPYC, Intel Xeon).", "a leg of a r²SCAN trajectory in VASP, 14 runs (120 atoms): 1,032 to 4,836 s each on 32 vCPUs (AMD EPYC, Intel Xeon).", "single points in VASP (r²SCAN, r²SCAN+rVV10, PBEsol, RPBE), 2 runs (118 to 120 atoms): 236 to 673 s each on 32 vCPUs (AMD EPYC, Intel Xeon).", "single points of a free atom or molecule in VASP, in several spin states (r²SCAN, r²SCAN+rVV10, PBEsol, RPBE) (2 atoms): 173 s on 16 vCPUs (AMD EPYC).", "r²SCAN single point in VASP, with Bader's charges by critic2 (120 atoms): 165 s on 32 vCPUs (Intel Xeon).", "single points in VASP (r²SCAN, HSE06), 2 runs (118 to 120 atoms): 603 to 1,852 s each on 32 vCPUs (AMD EPYC, Intel Xeon).", "single points of a free atom or molecule in VASP, in several spin states (r²SCAN, HSE06) (2 atoms): 222 s on 16 vCPUs (Intel Xeon)."]}